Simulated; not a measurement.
{"step": "RhO(EtCp)* → RhO* + (EtCp)*", "abbreviations": {"EtCp": "ethylcyclopentadienyl, C7H9"}, "face": "Rh(100)", "about": "Part of a network of reactions for the thermal atomic layer deposition of Rh on itself. The slab was cut from the crystal at rev-vdW-DF2's lattice (a = 3.811 Å), and is 7.6 Å thick, with its lowest 60% of atoms held. In rev-vdW-DF2 its surface energy is 14% above that of the lowest face that was tried, (111). In rev-vdW-DF2's tests of this slab with Cl, CO and an adatom, a finer k-mesh than the energies' moved an energy of adsorption by up to 0.01 eV (0.6%), a wider cell (where the site was the same) by 0.007 eV (0.4%), and more held layers by 0.02 eV (1.1%), where the percentages are of those energies' mean size.", "method": "Plane-wave PAW DFT in our DFT code. rev-vdW-DF2 made the structures and vibrations, from starts that learned potentials proposed, and r²SCAN+rVV10, optB88-vdW and RPBE are single points on those structures. optB88-vdW is close kin to rev-vdW-DF2, so their agreement shows little, and RPBE has no dispersion, so it binds large fragments too weakly. A star marks what is adsorbed. Each fragment is alone in its cell on a clean face, where a film that grows is crowded and rough. Energies are electronic, with no zero-point energy unless they say so. The slab is Rh80, with its lowest 48 atoms held, in a cell of 1.16 nm² by 25 Å, with a dipole correction. Its k-mesh is 2×2 shifted for structures and 3×3 for energies, which are extrapolated from a Gaussian smearing of 0.2 eV. Each energy had a search for lower electronic states. rev-vdW-DF2's also tested for a magnet, and the other methods have spin only where it found one. Wavenumbers are with the slab held still, so by the reduced mass the stretch of a bond to one of its atoms is too low, by up to about half where that atom is much the lighter. Reactants and products are each at their lowest found, and apart, from runs that aren't among those timed here. Atoms count as bonded within 1.22 times the sum of their covalent radii plus 0.1 Å, and hollows of different stacking aren't told apart.", "search": "The learned potential PET-MAD began 32 scans, and refined the lowest, which it also tried at 24 other places. Another learned potential climbed from 32 copies of the lowest tops. DFT tried 3 of the lowest paths, and a lower one may exist. Moves between sites and conformers are taken to be faster than the step. One calculator jumped between all these structures, which is the likely cause of any warning on its trajectory's energy.", "known_errors": ["Against 15 barriers of small molecules on Ru, Rh, Ir and NiAl, derived from measurements (three are those of functionals that match molecular beams, one of them RPBE), the mean absolute error was 0.41 eV (46% of the mean size) in rev-vdW-DF2, 0.50 (55%) in r²SCAN+rVV10, 0.35 (39%) in optB88-vdW and 0.16 (18%) in RPBE. On average rev-vdW-DF2 put the 7 from the gas 0.56 eV (77%) too low, the 5 splittings on the surface 0.29 eV (31%) too low and the 3 recombinations 0.28 eV (22%) too high. In rev-vdW-DF2, 29 differences between them of over 0.2 eV (0.87 on average) were 58% off, and 86% had the right sign. So rev-vdW-DF2 missed our pass mark (0.2 eV and 25%, with differences under 50% off and 85% right in sign). RPBE met it. Trends between faces are barely tested. No measured case had a halogen, a precursor or a large ligand, or was on Mo or a silicide.", "In all 26 whole reactions that were checked against tabulated enthalpies (of metal halides, carbonyls and RuO₄), all four methods put the way from the gaseous precursor to the film too far uphill, by a mean 1.6 to 1.9 eV a molecule (47% to 57% of the mean size). Their spread doesn't show this error, and how it's shared among the steps is unknown.", "A random 162 steps were searched again on PET-MAD alone, about three times as hard and from another seed. In rev-vdW-DF2 its top was over 0.1 eV lower (about 14% of a typical barrier) in 24, and that much higher in 11. Only 10 of the lower ones were converged saddles that lead to the products, and those were at most 0.5 eV lower.", "As a test of the program alone, VASP made r²SCAN+rVV10 single points on the same structures for 1099 steps of smaller fragments without spin. Its barriers differed from our DFT code's by a mean 0.004 eV (0.6% of their mean size), and by at most 0.03."], "outcome": "The top is a saddle that was converged on DFT's forces, with a negative curvature along its mode. DFT relaxations from its two sides gave the structures before and after it. Those could stop at 0.05 eV/Å, so either may be a shelf and no true minimum. The Rh–C distance is already 2.79 Å in the minimum before this saddle, as such a bond is stretched in the reactant too.", "top_above_the_reactants_eV": {"rev-vdW-DF2": 0.57, "r²SCAN+rVV10": 0.51, "optB88-vdW": 0.5, "RPBE": 0.57, "range": "0.07 eV, 13% of their mean size (0.07 eV without RPBE)"}, "reaction_energy_eV": {"rev-vdW-DF2": -0.25, "r²SCAN+rVV10": -0.31, "optB88-vdW": -0.27, "RPBE": -0.39, "range": "0.14 eV, 46% of their mean size (0.06 eV without RPBE)", "signs": "agree"}, "rates": {"about": "By transition-state theory, at kT/h over the highest in free energy of the top and the two sides, with no tunnelling, diffusion or count of equivalent paths. Where two fragments meet, a constant is per site, and is to be multiplied by both coverages. The adsorbate's atoms vibrate harmonically on a rigid slab, with imaginary modes and those under 50 cm⁻¹ raised to that, which understates the entropy of what is loosely bound.", "°C": [200, 300, 400], "forward": {"rev-vdW-DF2_zero_point_change_to_the_top_eV": 0.02, "rev-vdW-DF2_prefactor_over_the_top_at_300_°C_per_s": "2.0e+12", "log10_rate_constant_per_s": {"rev-vdW-DF2": [6.0, 7.1, 7.9], "r²SCAN+rVV10": [6.6, 7.6, 8.3], "optB88-vdW": [6.8, 7.7, 8.4], "RPBE": [6.0, 7.1, 7.9], "range": [0.8, 0.6, 0.5], "range_without_RPBE": [0.8, 0.6, 0.5]}}, "backward": {"rev-vdW-DF2_zero_point_change_to_the_top_eV": -0.04, "rev-vdW-DF2_prefactor_over_the_top_at_300_°C_per_s": "1.9e+12", "log10_rate_constant_per_s": {"rev-vdW-DF2": [4.0, 5.4, 6.5], "r²SCAN+rVV10": [3.9, 5.4, 6.4], "optB88-vdW": [4.6, 5.9, 6.9], "RPBE": [2.5, 4.2, 5.4], "range": [2.1, 1.7, 1.5], "range_without_RPBE": [0.7, 0.5, 0.5]}}}, "in_rev-vdW-DF2": {"apart": {"RhO(EtCp)*": "Rh to 4 Rh; C to 1 Rh (×5); O to 1 Rh", "RhO*": "Rh to 4 Rh; O to 2 Rh", "(EtCp)*": "C to 1 Rh (×5)"}, "along_the_path": {"before": {"eV_against_the_top_on_the_structures_mesh": -0.69, "parting_Rh1–C12_Å": 2.79, "bonded": "Rh to 4 Rh; C to 1 Rh (×5); O to 2 Rh"}, "top": {"eV_against_the_top_on_the_structures_mesh": 0.0, "parting_Rh1–C12_Å": 3.73, "bonded": "Rh to 2 Rh; C to 1 Rh (×5); O to 2 Rh"}, "after": {"eV_against_the_top_on_the_structures_mesh": -0.67, "parting_Rh1–C12_Å": 5.0, "bonded": "Rh to 4 Rh; C to 1 Rh (×5); O to 2 Rh"}}, "at_the_top": {"bonds_to_the_slab_Å": {"Rh1–Rh(s)": [2.38, 2.51], "C9–Rh(s)": [2.32], "C10–Rh(s)": [2.22], "C12–Rh(s)": [2.14], "C14–Rh(s)": [2.14], "C16–Rh(s)": [2.14], "O18–Rh(s)": [2.0, 2.02]}, "own_bonds_Å": {"C2–C6": 1.52, "C6–C9": 1.52, "C9–C10": 1.45, "C10–C12": 1.47, "C12–C14": 1.48, "C9–C16": 1.47, "C14–C16": 1.48, "Rh1–O18": 1.94}, "bader_charge_e": -0.7, "bader_charges_e": {"Rh1": 0.25, "C2": 0.02, "C6": 0.05, "C9": -0.07, "C10": -0.1, "C12": -0.1, "C14": -0.1, "C16": -0.1, "O18": -0.78}, "work_function_eV": {"clean": 5.37, "with_it": 4.31}, "d_band_centre_of_the_bonded_atoms_when_clean_eV": -1.69, "largest_move_of_a_slab_atom_Å": 0.2, "wavenumbers_cm-1": "8i 51 83 97 115 119 137 163 217 234 266 296 373 385 396 414 470 562 583 603 721 737 750 767 810 858 864 925 940 963 1008 1017 1040 1125 1168 1221 1247 1256 1273 1311 1343 1363 1383 1396 1428 2718 2801 2896 2970 3002 3021 3023 3046 3071", "structure_Å": "Rh1 0.00 0.00 1.98; C2 6.15 4.74 3.13; H3 7.10 4.48 3.63; H4 5.63 5.49 3.75; H5 6.42 5.24 2.17; C6 5.31 3.50 2.90; H7 5.91 2.73 2.36; H8 5.07 3.03 3.87; C9 3.98 3.72 2.19; C10 2.96 2.70 2.12; H11 3.09 1.70 2.53; C12 1.64 3.35 2.03; H13 0.77 2.92 2.55; C14 1.86 4.81 2.01; H15 1.19 5.47 2.57; C16 3.32 5.03 2.07; H17 3.73 5.91 2.57; O18 -1.41 1.26 1.53; Rh(s) 1.31 -0.05 -0.01; Rh(s) -1.65 -0.11 0.08; Rh(s) 3.94 2.66 0.12; Rh(s) 1.24 2.68 0.04; Rh(s) 1.23 5.36 0.05; Rh(s) 3.90 5.38 0.04; Rh(s) -1.48 2.71 0.13"}}, "notes": ["Past the top further bonds part, to give Rh* + (EtCp)* + O*, so the path doesn't end at the equation's products, and any backward rate follows only from detailed balance."], "doubts": ["Some of these results are doubtful; see the notes after them."], "notes_on_the_results": {"doubts": ["RhO(EtCp)* is 0.13 eV higher in rev-vdW-DF2 in the lowest pose found with no bond past the usual limit."]}, "run_times": ["a search for a fragment's poses with the learned potential PET-MAD (98 atoms): 851 s on 16 vCPUs (AMD EPYC).", "a search for a step's saddles with the learned potential PET-MAD (98 atoms): 3,116 s on 16 vCPUs (Intel Xeon).", "rev-vdW-DF2 search for a saddle and its ends in our DFT code, with the learned potential PET-MAD choosing the steps, 4 runs (98 atoms): 278 to 1,908 s each on 16 vCPUs (AMD EPYC, Intel Xeon).", "rev-vdW-DF2 relaxation of a slab in our DFT code (80 atoms): 67 s on 16 vCPUs (Intel Xeon).", "rev-vdW-DF2 single point on a slab in our DFT code, with a search for lower electronic states, 3 runs (80 to 98 atoms): 36 to 834 s each on 16 vCPUs (AMD EPYC, Intel Xeon).", "r²SCAN+rVV10 single point on a slab in our DFT code, with a search for lower electronic states, 2 runs (80 to 98 atoms): 157 to 260 s each on 16 vCPUs (AMD EPYC).", "optB88-vdW single point on a slab in our DFT code, with a search for lower electronic states, 2 runs (80 to 98 atoms): 129 to 168 s each on 16 vCPUs (Intel Xeon).", "RPBE single point on a slab in our DFT code, with a search for lower electronic states, 2 runs (80 to 98 atoms): 49 to 153 s each on 16 vCPUs (AMD EPYC, Intel Xeon).", "searches for saddles and their ends with a learned potential, and not DFT (98 atoms): 28 s on one shared H100.", "rev-vdW-DF2 force constants of an adsorbate by finite differences in our DFT code, 3 runs (98 atoms): 843 to 1,107 s each on 16 vCPUs (AMD EPYC, Intel Xeon)."]}